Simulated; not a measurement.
{"formula": "Na3IrH6", "space_group": "Pnma", "property": "infrared spectrum", "method": {"name": "r²SCAN, from the harmonic vibrations at Γ and the Born charges", "program": "dft", "known_error": "In our tests of r²SCAN on 200 measured infrared and Raman lines of 41 crystals, half of the frequencies were within 1.6% and nine in ten within 7%, soft ones worst, but no intensity was compared with a measurement."}, "notes": ["By symmetry, the optical modes are 18Ag + 12B1g + 18B2g + 12B3g, seen in Raman spectra alone; 17B1u + 11B2u + 17B3u, seen in infrared spectra alone; and 12Au, seen in neither.", "Only a few kinds of bond are examined in naming a mode's motion, so it may also stretch others.", "The lines are at their harmonic, transverse frequencies. Stability away from Γ wasn't calculated. Intensities are areas, averaged over directions and for a mole of the formula as it's written. A relative one has the largest as 100, and is null where symmetry forbids the line. Brackets give the direction of the field that is absorbed. Only the main shares of the kinetic energy are given.", "The values leave out spin–orbit coupling.", "The remaining notes are on the crystal's structure and ground state.", "The gap in r²SCAN is typically 20 to 30% too narrow, by our tests.", "With spin–orbit coupling a gap in r²SCAN is usually too narrow, so it needn't be nearer the real one than the gap without."], "caution": "Some of these results are doubtful; see the notes after them.", "structure": {"cell": {"a": 9.28, "b": 5.207, "c": 9.539}, "sites": [["Na", "4c", 0.0447, 0.25, 0.1279], ["Na", "4c", 0.2209, 0.25, 0.7489], ["Na", "4c", 0.3965, 0.25, 0.033], ["Ir", "4c", 0.2212, 0.25, 0.4004], ["H", "4c", 0.1245, 0.25, 0.5463], ["H", "4c", 0.3131, 0.25, 0.2504], ["H", "8d", 0.1084, 0.0293, 0.3373], ["H", "8d", 0.1693, 0.5219, 0.965]], "relaxed_in": "r²SCAN", "starting_structure": "a calculated one from the Materials Project"}, "values": {"infrared_active_lines": 45, "strongest_line_cm-1": 1624, "its_intensity_km_per_mol": 2809, "total_intensity_km_per_mol": 8270, "highest_polar_longitudinal_frequency_cm-1": 2142, "lines": [{"frequency_cm-1": 48, "symmetry": "Au", "relative_intensity": null, "raman_active": false, "kinetic_energy": "Ir 86%", "motion": "shifts IrH₆ groups"}, {"frequency_cm-1": 49, "symmetry": "B3g", "relative_intensity": null, "raman_active": true, "kinetic_energy": "Ir 86%", "motion": "shifts IrH₆ groups"}, {"frequency_cm-1": 53, "symmetry": "Ag", "relative_intensity": null, "raman_active": true, "kinetic_energy": "Ir 81%, Na 17%", "motion": "shifts IrH₆ groups"}, {"frequency_cm-1": 55, "symmetry": "B1g", "relative_intensity": null, "raman_active": true, "kinetic_energy": "Ir 79%, Na 16%", "motion": "shifts IrH₆ groups"}, {"frequency_cm-1": 58, "symmetry": "B1u (∥ c)", "relative_intensity": 0, "raman_active": false, "kinetic_energy": "Ir 69%, Na 28%", "motion": "shifts IrH₆ groups"}, {"frequency_cm-1": 71, "symmetry": "Ag", "relative_intensity": null, "raman_active": true, "kinetic_energy": "Ir 57%, Na 42%", "motion": "shifts IrH₆ groups"}, {"frequency_cm-1": 71, "symmetry": "B3u (∥ a)", "relative_intensity": 0, "raman_active": false, "kinetic_energy": "Na 83%"}, {"frequency_cm-1": 74, "symmetry": "B2g", "relative_intensity": null, "raman_active": true, "kinetic_energy": "Ir 56%, Na 42%", "motion": "shifts IrH₆ groups"}, {"frequency_cm-1": 98, "symmetry": "B2g", "relative_intensity": null, "raman_active": true, "kinetic_energy": "Ir 88%", "motion": "shifts IrH₆ groups"}, {"frequency_cm-1": 103, "symmetry": "B2u (∥ b)", "relative_intensity": 2, "raman_active": false, "kinetic_energy": "Na 87%"}, {"frequency_cm-1": 106, "symmetry": "Ag", "relative_intensity": null, "raman_active": true, "kinetic_energy": "Na 63%, Ir 36%"}, {"frequency_cm-1": 106, "symmetry": "Au", "relative_intensity": null, "raman_active": false, "kinetic_energy": "Na 99%"}, {"frequency_cm-1": 106, "symmetry": "B3u (∥ a)", "relative_intensity": 0, "raman_active": false, "kinetic_energy": "Ir 80%, Na 18%", "motion": "shifts IrH₆ groups"}, {"frequency_cm-1": 113, "symmetry": "B1u (∥ c)", "relative_intensity": 0, "raman_active": false, "kinetic_energy": "Na 83%, Ir 16%"}, {"frequency_cm-1": 121, "symmetry": "B2g", "relative_intensity": null, "raman_active": true, "kinetic_energy": "Na 74%, Ir 25%"}, {"frequency_cm-1": 128, "symmetry": "Au", "relative_intensity": null, "raman_active": false, "kinetic_energy": "Na 96%"}, {"frequency_cm-1": 131, "symmetry": "B1g", "relative_intensity": null, "raman_active": true, "kinetic_energy": "Na 91%"}, {"frequency_cm-1": 133, "symmetry": "B3g", "relative_intensity": null, "raman_active": true, "kinetic_energy": "Na 98%"}, {"frequency_cm-1": 137, "symmetry": "B3u (∥ a)", "relative_intensity": 0, "raman_active": false, "kinetic_energy": "Na 95%"}, {"frequency_cm-1": 140, "symmetry": "Ag", "relative_intensity": null, "raman_active": true, "kinetic_energy": "Na 93%"}, {"frequency_cm-1": 144, "symmetry": "B2u (∥ b)", "relative_intensity": 3, "raman_active": false, "kinetic_energy": "Na 87%"}, {"frequency_cm-1": 144, "symmetry": "B1u (∥ c)", "relative_intensity": 3, "raman_active": false, "kinetic_energy": "Na 82%"}, {"frequency_cm-1": 149, "symmetry": "B1g", "relative_intensity": null, "raman_active": true, "kinetic_energy": "Na 82%"}, {"frequency_cm-1": 153, "symmetry": "B3u (∥ a)", "relative_intensity": 5, "raman_active": false, "kinetic_energy": "Na 78%, Ir 21%"}, {"frequency_cm-1": 155, "symmetry": "B1u (∥ c)", "relative_intensity": 1, "raman_active": false, "kinetic_energy": "Na 94%"}, {"frequency_cm-1": 156, "symmetry": "B2g", "relative_intensity": null, "raman_active": true, "kinetic_energy": "Na 81%, Ir 19%"}, {"frequency_cm-1": 158, "symmetry": "Ag", "relative_intensity": null, "raman_active": true, "kinetic_energy": "Na 89%"}, {"frequency_cm-1": 170, "symmetry": "B2g", "relative_intensity": null, "raman_active": true, "kinetic_energy": "Na 99%"}, {"frequency_cm-1": 170, "symmetry": "B1u (∥ c)", "relative_intensity": 2, "raman_active": false, "kinetic_energy": "Na 83%, Ir 17%"}, {"frequency_cm-1": 173, "symmetry": "B3g", "relative_intensity": null, "raman_active": true, "kinetic_energy": "Na 90%"}, {"frequency_cm-1": 178, "symmetry": "B2g", "relative_intensity": null, "raman_active": true, "kinetic_energy": "Na 96%"}, {"frequency_cm-1": 178, "symmetry": "Au", "relative_intensity": null, "raman_active": false, "kinetic_energy": "Na 86%"}, {"frequency_cm-1": 179, "symmetry": "B2u (∥ b)", "relative_intensity": 1, "raman_active": false, "kinetic_energy": "Na 95%"}, {"frequency_cm-1": 179, "symmetry": "Ag", "relative_intensity": null, "raman_active": true, "kinetic_energy": "Na 94%"}, {"frequency_cm-1": 180, "symmetry": "B3u (∥ a)", "relative_intensity": 1, "raman_active": false, "kinetic_energy": "Na 97%"}, {"frequency_cm-1": 182, "symmetry": "B3g", "relative_intensity": null, "raman_active": true, "kinetic_energy": "Na 98%"}, {"frequency_cm-1": 190, "symmetry": "Ag", "relative_intensity": null, "raman_active": true, "kinetic_energy": "Na 97%"}, {"frequency_cm-1": 192, "symmetry": "B1g", "relative_intensity": null, "raman_active": true, "kinetic_energy": "Na 91%"}, {"frequency_cm-1": 193, "symmetry": "B2g", "relative_intensity": null, "raman_active": true, "kinetic_energy": "Na 98%"}, {"frequency_cm-1": 194, "symmetry": "B3u (∥ a)", "relative_intensity": 0, "raman_active": false, "kinetic_energy": "Na 98%"}, {"frequency_cm-1": 204, "symmetry": "Ag", "relative_intensity": null, "raman_active": true, "kinetic_energy": "Na 98%"}, {"frequency_cm-1": 216, "symmetry": "B1u (∥ c)", "relative_intensity": 0, "raman_active": false, "kinetic_energy": "Na 99%"}, {"frequency_cm-1": 221, "symmetry": "B1u (∥ c)", "relative_intensity": 0, "raman_active": false, "kinetic_energy": "Na 99%"}, {"frequency_cm-1": 230, "symmetry": "B2g", "relative_intensity": null, "raman_active": true, "kinetic_energy": "Na 97%"}, {"frequency_cm-1": 230, "symmetry": "B3u (∥ a)", "relative_intensity": 0, "raman_active": false, "kinetic_energy": "Na 100%"}, {"frequency_cm-1": 234, "symmetry": "B1g", "relative_intensity": null, "raman_active": true, "kinetic_energy": "H 81%, Na 18%", "motion": "turns IrH₆ groups"}, {"frequency_cm-1": 245, "symmetry": "B3g", "relative_intensity": null, "raman_active": true, "kinetic_energy": "H 97%", "motion": "turns IrH₆ groups"}, {"frequency_cm-1": 253, "symmetry": "Au", "relative_intensity": null, "raman_active": false, "kinetic_energy": "H 91%", "motion": "turns IrH₆ groups"}, {"frequency_cm-1": 275, "symmetry": "B2u (∥ b)", "relative_intensity": 0, "raman_active": false, "kinetic_energy": "H 95%", "motion": "turns IrH₆ groups"}, {"frequency_cm-1": 419, "symmetry": "Au", "relative_intensity": null, "raman_active": false, "kinetic_energy": "H 98%", "motion": "turns IrH₆ groups"}, {"frequency_cm-1": 419, "symmetry": "B2u (∥ b)", "relative_intensity": 0, "raman_active": false, "kinetic_energy": "H 99%", "motion": "turns IrH₆ groups"}, {"frequency_cm-1": 424, "symmetry": "B1g", "relative_intensity": null, "raman_active": true, "kinetic_energy": "H 99%", "motion": "turns IrH₆ groups"}, {"frequency_cm-1": 426, "symmetry": "B3g", "relative_intensity": null, "raman_active": true, "kinetic_energy": "H 98%", "motion": "turns IrH₆ groups"}, {"frequency_cm-1": 433, "symmetry": "Ag", "relative_intensity": null, "raman_active": true, "kinetic_energy": "H 94%", "motion": "turns IrH₆ groups"}, {"frequency_cm-1": 439, "symmetry": "B2g", "relative_intensity": null, "raman_active": true, "kinetic_energy": "H 97%", "motion": "turns IrH₆ groups"}, {"frequency_cm-1": 442, "symmetry": "B1u (∥ c)", "relative_intensity": 0, "raman_active": false, "kinetic_energy": "H 95%", "motion": "turns IrH₆ groups"}, {"frequency_cm-1": 448, "symmetry": "B3u (∥ a)", "relative_intensity": 0, "raman_active": false, "kinetic_energy": "H 94%", "motion": "turns IrH₆ groups"}, {"frequency_cm-1": 721, "symmetry": "B3g", "relative_intensity": null, "raman_active": true, "kinetic_energy": "H 99%", "motion": "bends IrH₆ groups"}, {"frequency_cm-1": 724, "symmetry": "B1g", "relative_intensity": null, "raman_active": true, "kinetic_energy": "H 99%", "motion": "bends IrH₆ groups"}, {"frequency_cm-1": 724, "symmetry": "B2u (∥ b)", "relative_intensity": 1, "raman_active": false, "kinetic_energy": "H 99%", "motion": "bends IrH₆ groups"}, {"frequency_cm-1": 725, "symmetry": "Au", "relative_intensity": null, "raman_active": false, "kinetic_energy": "H 100%", "motion": "bends IrH₆ groups"}, {"frequency_cm-1": 732, "symmetry": "Au", "relative_intensity": null, "raman_active": false, "kinetic_energy": "H 100%", "motion": "bends IrH₆ groups"}, {"frequency_cm-1": 733, "symmetry": "B2u (∥ b)", "relative_intensity": 0, "raman_active": false, "kinetic_energy": "H 100%", "motion": "bends IrH₆ groups"}, {"frequency_cm-1": 733, "symmetry": "B1g", "relative_intensity": null, "raman_active": true, "kinetic_energy": "H 100%", "motion": "bends IrH₆ groups"}, {"frequency_cm-1": 735, "symmetry": "B3g", "relative_intensity": null, "raman_active": true, "kinetic_energy": "H 100%", "motion": "bends IrH₆ groups"}, {"frequency_cm-1": 740, "symmetry": "B3u (∥ a)", "relative_intensity": 0, "raman_active": false, "kinetic_energy": "H 100%", "motion": "bends IrH₆ groups"}, {"frequency_cm-1": 740, "symmetry": "B1u (∥ c)", "relative_intensity": 0, "raman_active": false, "kinetic_energy": "H 100%", "motion": "bends IrH₆ groups"}, {"frequency_cm-1": 741, "symmetry": "B2g", "relative_intensity": null, "raman_active": true, "kinetic_energy": "H 100%", "motion": "bends IrH₆ groups"}, {"frequency_cm-1": 741, "symmetry": "Ag", "relative_intensity": null, "raman_active": true, "kinetic_energy": "H 100%", "motion": "bends IrH₆ groups"}, {"frequency_cm-1": 785, "symmetry": "B3u (∥ a)", "relative_intensity": 0, "raman_active": false, "kinetic_energy": "H 99%", "motion": "bends IrH₆ groups"}, {"frequency_cm-1": 787, "symmetry": "B2g", "relative_intensity": null, "raman_active": true, "kinetic_energy": "H 99%", "motion": "bends IrH₆ groups"}, {"frequency_cm-1": 788, "symmetry": "B1u (∥ c)", "relative_intensity": 0, "raman_active": false, "kinetic_energy": "H 99%", "motion": "bends IrH₆ groups"}, {"frequency_cm-1": 790, "symmetry": "Ag", "relative_intensity": null, "raman_active": true, "kinetic_energy": "H 99%", "motion": "bends IrH₆ groups"}, {"frequency_cm-1": 830, "symmetry": "B2u (∥ b)", "relative_intensity": 0, "raman_active": false, "kinetic_energy": "H 100%", "motion": "bends IrH₆ groups"}, {"frequency_cm-1": 831, "symmetry": "Au", "relative_intensity": null, "raman_active": false, "kinetic_energy": "H 100%", "motion": "bends IrH₆ groups"}, {"frequency_cm-1": 831, "symmetry": "B1g", "relative_intensity": null, "raman_active": true, "kinetic_energy": "H 100%", "motion": "bends IrH₆ groups"}, {"frequency_cm-1": 833, "symmetry": "B3g", "relative_intensity": null, "raman_active": true, "kinetic_energy": "H 100%", "motion": "bends IrH₆ groups"}, {"frequency_cm-1": 850, "symmetry": "Ag", "relative_intensity": null, "raman_active": true, "kinetic_energy": "H 99%", "motion": "bends IrH₆ groups"}, {"frequency_cm-1": 850, "symmetry": "B2g", "relative_intensity": null, "raman_active": true, "kinetic_energy": "H 99%", "motion": "bends IrH₆ groups"}, {"frequency_cm-1": 853, "symmetry": "B1u (∥ c)", "relative_intensity": 2, "raman_active": false, "kinetic_energy": "H 99%", "motion": "bends IrH₆ groups"}, {"frequency_cm-1": 856, "symmetry": "B3u (∥ a)", "relative_intensity": 0, "raman_active": false, "kinetic_energy": "H 99%", "motion": "bends IrH₆ groups"}, {"frequency_cm-1": 857, "symmetry": "B2u (∥ b)", "relative_intensity": 2, "raman_active": false, "kinetic_energy": "H 99%", "motion": "bends IrH₆ groups"}, {"frequency_cm-1": 858, "symmetry": "Au", "relative_intensity": null, "raman_active": false, "kinetic_energy": "H 99%", "motion": "bends IrH₆ groups"}, {"frequency_cm-1": 858, "symmetry": "B3g", "relative_intensity": null, "raman_active": true, "kinetic_energy": "H 99%", "motion": "bends IrH₆ groups"}, {"frequency_cm-1": 860, "symmetry": "B1g", "relative_intensity": null, "raman_active": true, "kinetic_energy": "H 99%", "motion": "bends IrH₆ groups"}, {"frequency_cm-1": 915, "symmetry": "B1u (∥ c)", "relative_intensity": 0, "raman_active": false, "kinetic_energy": "H 99%", "motion": "bends IrH₆ groups"}, {"frequency_cm-1": 915, "symmetry": "B3u (∥ a)", "relative_intensity": 0, "raman_active": false, "kinetic_energy": "H 99%", "motion": "bends IrH₆ groups"}, {"frequency_cm-1": 915, "symmetry": "Ag", "relative_intensity": null, "raman_active": true, "kinetic_energy": "H 99%", "motion": "bends IrH₆ groups"}, {"frequency_cm-1": 916, "symmetry": "B2g", "relative_intensity": null, "raman_active": true, "kinetic_energy": "H 99%", "motion": "bends IrH₆ groups"}, {"frequency_cm-1": 992, "symmetry": "Ag", "relative_intensity": null, "raman_active": true, "kinetic_energy": "H 99%", "motion": "bends IrH₆ groups"}, {"frequency_cm-1": 992, "symmetry": "B1u (∥ c)", "relative_intensity": 0, "raman_active": false, "kinetic_energy": "H 99%", "motion": "bends IrH₆ groups"}, {"frequency_cm-1": 993, "symmetry": "B3u (∥ a)", "relative_intensity": 0, "raman_active": false, "kinetic_energy": "H 99%", "motion": "bends IrH₆ groups"}, {"frequency_cm-1": 996, "symmetry": "B2g", "relative_intensity": null, "raman_active": true, "kinetic_energy": "H 99%", "motion": "bends IrH₆ groups"}, {"frequency_cm-1": 1624, "symmetry": "B2u (∥ b)", "relative_intensity": 100, "raman_active": false, "kinetic_energy": "H 99%", "motion": "stretches Ir–H antisymmetrically"}, {"frequency_cm-1": 1630, "symmetry": "Au", "relative_intensity": null, "raman_active": false, "kinetic_energy": "H 99%", "motion": "stretches Ir–H antisymmetrically"}, {"frequency_cm-1": 1641, "symmetry": "B3g", "relative_intensity": null, "raman_active": true, "kinetic_energy": "H 99%", "motion": "stretches Ir–H antisymmetrically"}, {"frequency_cm-1": 1661, "symmetry": "B1g", "relative_intensity": null, "raman_active": true, "kinetic_energy": "H 99%", "motion": "stretches Ir–H antisymmetrically"}, {"frequency_cm-1": 1687, "symmetry": "B3u (∥ a)", "relative_intensity": 83, "raman_active": false, "kinetic_energy": "H 99%", "motion": "stretches Ir–H antisymmetrically"}, {"frequency_cm-1": 1696, "symmetry": "B1u (∥ c)", "relative_intensity": 15, "raman_active": false, "kinetic_energy": "H 99%", "motion": "stretches Ir–H antisymmetrically"}, {"frequency_cm-1": 1712, "symmetry": "Ag", "relative_intensity": null, "raman_active": true, "kinetic_energy": "H 99%", "motion": "stretches Ir–H antisymmetrically"}, {"frequency_cm-1": 1749, "symmetry": "B2g", "relative_intensity": null, "raman_active": true, "kinetic_energy": "H 99%", "motion": "stretches Ir–H antisymmetrically"}, {"frequency_cm-1": 1773, "symmetry": "B1u (∥ c)", "relative_intensity": 64, "raman_active": false, "kinetic_energy": "H 99%", "motion": "stretches Ir–H antisymmetrically"}, {"frequency_cm-1": 1776, "symmetry": "Ag", "relative_intensity": null, "raman_active": true, "kinetic_energy": "H 99%", "motion": "stretches Ir–H antisymmetrically"}, {"frequency_cm-1": 1835, "symmetry": "B3u (∥ a)", "relative_intensity": 5, "raman_active": false, "kinetic_energy": "H 99%", "motion": "stretches Ir–H antisymmetrically"}, {"frequency_cm-1": 1838, "symmetry": "B2g", "relative_intensity": null, "raman_active": true, "kinetic_energy": "H 99%", "motion": "stretches Ir–H antisymmetrically"}, {"frequency_cm-1": 2024, "symmetry": "Au", "relative_intensity": null, "raman_active": false, "kinetic_energy": "H 100%", "motion": "stretches Ir–H antisymmetrically"}, {"frequency_cm-1": 2025, "symmetry": "B2u (∥ b)", "relative_intensity": 0, "raman_active": false, "kinetic_energy": "H 100%", "motion": "stretches Ir–H antisymmetrically"}, {"frequency_cm-1": 2027, "symmetry": "B1g", "relative_intensity": null, "raman_active": true, "kinetic_energy": "H 100%", "motion": "stretches Ir–H antisymmetrically"}, {"frequency_cm-1": 2028, "symmetry": "B3g", "relative_intensity": null, "raman_active": true, "kinetic_energy": "H 100%", "motion": "stretches Ir–H antisymmetrically"}, {"frequency_cm-1": 2048, "symmetry": "Ag", "relative_intensity": null, "raman_active": true, "kinetic_energy": "H 100%", "motion": "stretches Ir–H"}, {"frequency_cm-1": 2048, "symmetry": "B3u (∥ a)", "relative_intensity": 0, "raman_active": false, "kinetic_energy": "H 100%", "motion": "stretches Ir–H"}, {"frequency_cm-1": 2048, "symmetry": "B2g", "relative_intensity": null, "raman_active": true, "kinetic_energy": "H 100%", "motion": "stretches Ir–H"}, {"frequency_cm-1": 2050, "symmetry": "B1u (∥ c)", "relative_intensity": 0, "raman_active": false, "kinetic_energy": "H 100%", "motion": "stretches Ir–H"}, {"frequency_cm-1": 2140, "symmetry": "Ag", "relative_intensity": null, "raman_active": true, "kinetic_energy": "H 100%", "motion": "stretches Ir–H"}, {"frequency_cm-1": 2140, "symmetry": "B3u (∥ a)", "relative_intensity": 0, "raman_active": false, "kinetic_energy": "H 100%", "motion": "stretches Ir–H"}, {"frequency_cm-1": 2140, "symmetry": "B2g", "relative_intensity": null, "raman_active": true, "kinetic_energy": "H 100%", "motion": "stretches Ir–H"}, {"frequency_cm-1": 2142, "symmetry": "B1u (∥ c)", "relative_intensity": 0, "raman_active": false, "kinetic_energy": "H 100%", "motion": "stretches Ir–H"}]}, "ground_state": {"method": "r²SCAN", "program": "dft", "energy_above_hull_meV_per_atom": 0, "magnetic_order": "none"}, "notes_on_the_results": {"notes": ["The second strongest line, at 1687 cm⁻¹, is 83% as strong as the strongest, so a small error could make them change places.", "The Born charges, as means over directions and each element's atoms, are 1.03 for Na, −1.18 for Ir and −0.32 for H. A line's dipole needn't follow from the mean Born charges, since their principal values run from 0.68 to 1.27 for Na and from −1.20 to 0.13 for H."]}, "run_times": {"this_property": ["r²SCAN DFPT Γ-point phonons, permittivity and Born charges with their ground state (40 atoms, 24 k-points, 96-point k-mesh for the field's response in a reduced basis): 14 min on 16 vCPUs (Intel Xeon)."]}}